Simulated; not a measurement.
{"formula": "Mg14AlCrO16", "space_group": "Pmmm", "property": "orbital make-up of the electronic states", "method": {"name": "r²SCAN+U (U = 1 eV on Cr), with Löwdin's projections of the states", "program": "our DFT code", "known_error": "In our tests on eleven compounds of Cr to Ni, VASP's U, which acts on other orbitals than our DFT code's, gave the d states 1 to 9 points more of the valence edge, in one made the lowest empty state another band's, and moved the d states' centre up by up to 0.4 eV and the anion's p down by up to 0.6 in the five where those were compared, while another choice of orbitals often changes a share by 10 to 60% of itself."}, "notes": ["Our DFT code projects the states on free atoms' orbitals, made orthogonal by Löwdin's method, and our own script averages over energy, so counts and shares are approximate.", "A shell's centre is the mean energy of the middle 80% of its filled states, over all its element's atoms, and its marks are the means around their 10% and 90% points. Its count includes its share of the bonds, so a formally empty shell has one too.", "Energies are from the valence-band top, and states are counted down to −12 eV. A shell may have gaps between its marks, so its centre is a mean and needn't be a level. Weight in a distant band can pull a mark far out, and the centre too.", "The U lowers the filled states of the shell that it acts on and raises the empty ones, so these figures depend on its size.", "The shares of the highest filled and the lowest empty state are means over any states that are degenerate with them. Those within 0.3 eV can differ, since a flatter band nearby can outweigh that state.", "The remaining notes are on the crystal's structure and ground state.", "In our tests on oxides, the gap in r²SCAN with a U missed measured ones by 0.5 eV on average, and was about as often too wide as too narrow.", "r²SCAN+U can choose the wrong magnetic order, or give one to a crystal that really has none."], "caution": "Some of these results are doubtful; see the notes after them.", "structure": {"cell": {"a": 4.182, "b": 8.496, "c": 8.505}, "sites": [["Mg", "1a", 0, 0, 0], ["Mg", "1c", 0, 0, 0.5], ["Mg", "2o", 0.5, 0.2497, 0], ["Mg", "2p", 0.5, 0.2486, 0.5], ["Mg", "2s", 0.5, 0, 0.2514], ["Mg", "2t", 0.5, 0.5, 0.2519], ["Mg", "4u", 0, 0.2498, 0.2532], ["Al", "1e", 0, 0.5, 0], ["Cr", "1g", 0, 0.5, 0.5], ["O", "1b", 0.5, 0, 0], ["O", "1d", 0.5, 0, 0.5], ["O", "1f", 0.5, 0.5, 0], ["O", "1h", 0.5, 0.5, 0.5], ["O", "2m", 0, 0.2628, 0], ["O", "2n", 0, 0.2314, 0.5], ["O", "2q", 0, 0, 0.2424], ["O", "2r", 0, 0.5, 0.2134], ["O", "4v", 0.5, 0.2512, 0.2489]], "relaxed_in": "r²SCAN+U (U = 1 eV on Cr)", "starting_structure": "a calculated one from the Materials Project"}, "values": {"filled_shells": {"Al 3p": {"electrons_per_atom": 0.7, "centre_eV": -9.16, "lower_mark_eV": -10.2, "upper_mark_eV": -7.4}, "Cr 3d": {"electrons_per_atom": 5.0, "centre_eV": -2.05, "lower_mark_eV": -6.8, "upper_mark_eV": -0.3}, "O 2p": {"electrons_per_atom": 5.5, "centre_eV": -7.32, "lower_mark_eV": -9.3, "upper_mark_eV": -6.0}}, "shares_within_0.3_eV_of_the_valence_band_top_percent": {"Cr 3d": 68, "O 2p": 15, "the rest": 17}, "shares_within_0.3_eV_of_the_conduction_band_bottom_percent": {"Cr 3d": 25, "O 2p": 7, "the rest": 68}, "shares_of_the_highest_filled_state_percent": {"Cr 3d": 70, "O 2p": 16, "the rest": 13}, "shares_of_the_lowest_empty_state_percent": {"Cr 3d": 43, "O 2p": 6, "the rest": 51}}, "ground_state": {"method": "r²SCAN+U", "program": "our DFT code", "energy_above_hull_meV_per_atom": 114, "magnetic_order": "antiferromagnetic"}, "notes_on_the_results": {"notes": ["What a shell has below the lowest energy that is counted, as in the 2s bands of N, O and F, is left out, so its count can be short. That limit may run through a band here, so the marks and centres of Al 3p may depend on it.", "The rest of the states lies in shells that aren't named, such as most elements' outer s, or in no orbital, as between the atoms. At the conduction-band bottom it is so large that the named shells are a poor description. Most metals' empty p shells aren't projected on, so their neighbours' counts and shares take in part of that weight.", "The remaining notes are on the crystal's structure and ground state.", "The lowest calculated mixture of competing phases rests on the fitted energy of Cr, with which that metal's compounds are usually off by 0.1 eV for each of its atoms, and seldom by over 0.3. Alloys and other metal-rich compounds of Cr are left out in r²SCAN+U, and one of them might lower the mixture.", "The electrons with a U may settle in several states, and this is the lowest that a search found in this cell."]}, "run_times": {"this_property": ["Our DFT code, r²SCAN+U single point with density of states (64 atoms, 5×5×5 k-mesh, 8×8×8 k-mesh for the density of states, spin-polarised): 3.1 min on 16 vCPUs (AMD EPYC)."]}}